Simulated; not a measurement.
{"formula": "AgCu2PS4", "space_group": "Pmn2_1", "property": "point defect", "of": {"defect": "Cu on Ag's site"}, "method": {"name": "HSE06 supercell at one k-point, with the atoms held where r²SCAN left them after a search in PBEsol, and corrected for its size", "program": "VASP 6.6.1, with our DFT code for the band gap and the permittivities, and pydefect 0.10.1 for the correction", "known_error": "This sort of defect wasn't checked systematically, but donors' levels deeper than 0.1 eV were 0.3 eV from measured ones on average, and anion vacancies' 0.5 eV."}, "notes": ["Charges from +2 to −2 were calculated, in a supercell of 64 atoms whose images lie 11.6 Å apart. There, at one mean-value k-point, away from Γ, VASP relaxed 14 defect structures with PBEsol, and then, with r²SCAN, the best at each charge that the defect held. A relaxation stops, often at its first step in the second functional, once it is predicted to gain under 4 meV more in the first or 8 meV in the second, and that gain is counted. One that runs out of steps may have up to 50 meV left. The size correction (after Kumagai and Oba) uses a static permittivity of 9.3 to 9.8 by axis.", "Where Cu has a partly filled d or f shell, its levels are less sure, since its structures and spins are r²SCAN's, and a hybrid too can misplace such a shell.", "An electron that might trap itself beside it wasn't sought. Places off the site weren't searched at a charge of 0, and so small an ion may lie lower at one. Only the nearest neighbours are listed, so longer bonds may be left out.", "The remaining notes are on the crystal's structure and ground state.", "r²SCAN puts Cu's and Ag's filled d levels too high, so such a compound's gap is typically 0.6 to 1.1 eV too narrow, and can close."], "caution": "Some of these results are doubtful; see the notes after them.", "values": {"host_band_gap_eV": 2.42, "stable_charges": [0], "further_charges_may_be_stable": true, "transition_levels": []}, "structure": {"cell": {"a": 7.634, "b": 6.267, "c": 6.176}, "sites": [["Ag", "2a", 0, 0.1481, 0], ["Cu", "4b", 0.2486, 0.3189, 0.501], ["P", "2a", 0, 0.813, 0.5087], ["S", "2a", 0, 0.1344, 0.5936], ["S", "2a", 0, 0.7789, 0.1741], ["S", "4b", 0.2204, 0.6624, 0.6334]], "relaxed_in": "r²SCAN", "starting_structure": "a calculated one from the Materials Project"}, "ground_state": {"method": "r²SCAN", "program": "our DFT code", "energy_above_hull_meV_per_atom": 0, "magnetic_order": "none"}, "notes_on_the_results": {"notes": ["VASP then ran HSE06 on three of the defect's structures and on the perfect cell, with the atoms held. Those are the states that were stable in r²SCAN or might become so, and the hybrid hasn't tested any other charge. The valence-band top is the perfect cell's highest level, moved by r²SCAN's step from its k-point to the true top, and the gap of 2.4 eV is HSE06's by our DFT code.", "The study in r²SCAN has these doubts. At a charge of −2, but for the move of the conduction-band bottom to HSE06's, electrons are bound hardly more deeply than in the perfect crystal, if at all, and may lie on the host. So that charge isn't counted. Whether a charge more negative than 0 is stable isn't known, since that turns on an energy that this method can't give. The hybrid ran only on its structures, so a level beside a charge of −2 isn't settled here either.", "The defect is neutral at every Fermi level, with no level found in the gap. No positive state was found to be stable in the gap. No negative state was found to be stable in the gap (though the crossing (0/−1) lies only 0.13 eV inside the conduction band).", "Counting from the valence-band top, the study from r²SCAN's energies, in the same gap, has (0/−2) at 2.26 eV. Not all of that study's levels are settled.", "At a charge of 0, it has 4 S at 2.33 to 2.43 Å, where Ag had 4 S at 2.51 to 2.58 Å.", "HSE06 often makes so wide a gap too narrow, by a few tenths of an eV or, in the widest, by over 2 eV, so levels may lie further from one edge or both than is given, and one just inside the true gap may be missed."]}, "run_times": {"this_property": ["Our DFT code, r²SCAN single point (16 atoms, 36 k-points): 14 s on 4 vCPUs (AMD EPYC).", "Our DFT code, HSE06 single point with band energies (16 atoms, 36 k-points, bands at 4 k-points): 96 s on 16 vCPUs (AMD EPYC).", "Our DFT code, r²SCAN single point with band energies (16 atoms, 64 k-points, bands at 4 k-points): 18 s on 4 vCPUs (AMD EPYC).", "Our DFT code, r²SCAN DFPT Γ-point phonons, permittivity and Born charges with their ground state (16 atoms, 54 k-points, 54-point k-mesh for the density and further k-points of its own for the field's response): 81 s on 16 vCPUs (AMD EPYC).", "pydefect, finite-size charge corrections, 17 runs: 2 to 3 s each on 4 vCPUs, summing to 36 s.", "Its runs, timed or not, include those on the perfect crystal, and the semilocal search for the defect's structures."]}}